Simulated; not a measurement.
{"formula": "K2NiRh2O6", "space_group": "C2/m", "property": "a calculation that gave no result", "of": {"calculation": "magnetocrystalline anisotropy", "settings": {"functional": "r2SCAN", "self-consistent": false}}, "method": {"name": "magnetocrystalline anisotropy, for the crystal as relaxed in r²SCAN+U (U = 2.4 eV on Ni)", "program": "dft"}, "notes": ["The remaining notes are on the crystal's structure and ground state.", "r²SCAN+U can choose the wrong magnetic order, or give one to a crystal that really has none."], "caution": "The crystal's structure or ground state is in some doubt; see the notes after the results.", "structure": {"cell": {"a": 5.27, "b": 9.236, "c": 6.239, "beta": 105.89}, "sites": [["K", "4g", 0, 0.1642, 0], ["Ni", "2c", 0, 0, 0.5], ["Rh", "4h", 0, 0.335, 0.5], ["O", "4i", 0.29, 0, 0.3301], ["O", "8j", 0.2236, 0.168, 0.6655]], "relaxed_in": "r²SCAN+U (U = 2.4 eV on Ni)", "starting_structure": "a guess, made by putting other elements into another crystal's structure, and relaxing or resizing it with learned potentials"}, "ground_state": {"method": "r²SCAN+U", "program": "dft", "energy_above_hull_meV_per_atom": 14, "magnetic_order": "ferrimagnetic"}, "notes_on_the_results": {"notes": ["The anisotropy is not settled, since r²SCAN loses the gap that the crystal has in its ground state; and since the spins' response to spin–orbit coupling could not be solved in second variation. The finest k-mesh has 140 points, with a smearing of 0.1 eV.", "The remaining notes are on the crystal's structure and ground state.", "A distortion to a lower symmetry strains the crystal by up to 1.1% and shifts atoms by up to 0.06 Å, which is averaged out in the structure that is given.", "The crystal has moments on Rh, which has no U, and in our tests on such compounds so narrow a gap in r²SCAN+U was typically a seventh of HSE06's.", "The ground state leaves out spin–orbit coupling, which is strong on Rh, and can change or remove the moments, and with them the order and any gap."]}, "run_times": {"this_calculation": ["r²SCAN single point with force-theorem magnetic anisotropy, stopped by an error (22 atoms, 60 k-points, spin-polarised): 1.7 min on 16 vCPUs (Intel Xeon).", "r²SCAN single point, 2 runs (22 atoms, spin-polarised): 37 s (60 k-points) and 2.5 min (140 k-points) on 16 vCPUs (Intel Xeon).", "pymatgen, Ewald sums of magnetic dipoles: 1 s on 4 vCPUs (AMD EPYC).", "Together these used 77 vCPU-minutes."]}}